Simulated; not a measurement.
{"formula": "C4H7N8NaO3", "space_group": "P-1", "property": "spin–orbit splittings at the band edges", "method": {"name": "r²SCAN with spin–orbit coupling", "program": "dft", "known_error": "In our tests on 11 semiconductors with no atom heavier than tellurium, r²SCAN's split-off energies were typically 5% under the measured ones (in Carrier and Wei, arXiv:cond-mat/0403409), while its gaps are usually too narrow, and its spin splittings have had only one test against measurement (Sakano et al., arXiv:1205.3005)."}, "notes": ["The bands, and so the gap, were made self-consistent with spin–orbit coupling, with no atom moved.", "The crystal has an inversion, which with time reversal keeps every level twofold, so no band's spins are split.", "Coordinates of k are in the reciprocal axes of the conventional cell.", "The remaining notes are on the crystal's structure and ground state.", "The gap in r²SCAN+rVV10 is typically 20 to 30% too narrow, by our tests."], "caution": "The crystal's structure or ground state is in some doubt; see the notes after the results.", "values": {"r²SCAN_gap_without_the_coupling_eV": 3.8, "r²SCAN_gap_with_the_coupling_eV": 3.8, "valence_top_at": "Γ", "conduction_bottom_at": "zone-boundary point k = (0.5, 0.5, −0.5)", "valence_spin_splitting_meV": 0, "valence_spin_splitting_coefficient_α_eV_Å": 0, "conduction_spin_splitting_meV": 0, "conduction_spin_splitting_coefficient_α_eV_Å": 0}, "structure": {"cell": {"a": 6.288, "b": 7.208, "c": 10.419, "alpha": 109.17, "beta": 101.6, "gamma": 94.66}, "sites": [["Na", "2i", 0.0627, 0.1878, 0.438], ["C", "2i", 0.1807, 0.7347, 0.8356], ["C", "2i", 0.1904, 0.9535, 0.8798], ["C", "2i", 0.2152, 0.6046, 0.9089], ["C", "2i", 0.2837, 0.6306, 0.055], ["O", "2i", 0.1288, 0.0288, 0.7886], ["O", "2i", 0.2497, 0.9505, 0.5161], ["O", "2i", 0.3859, 0.2798, 0.3811], ["N", "2i", 0.1106, 0.4353, 0.681], ["N", "2i", 0.1176, 0.6225, 0.6969], ["N", "2i", 0.168, 0.4224, 0.8081], ["N", "2i", 0.2625, 0.0605, 0.0144], ["N", "2i", 0.2888, 0.4797, 0.1035], ["N", "2i", 0.3512, 0.805, 0.1599], ["N", "2i", 0.3607, 0.5642, 0.241], ["N", "2i", 0.398, 0.759, 0.2747], ["H", "2i", 0.1654, 0.2811, 0.8162], ["H", "2i", 0.2648, 0.2114, 0.0447], ["H", "2i", 0.3096, 0.892, 0.4347], ["H", "2i", 0.3091, -0.0032, 0.0881], ["H", "2i", 0.3938, 0.391, 0.3472], ["H", "2i", 0.3689, 0.0471, 0.5878], ["H", "2i", 0.5355, 0.2569, 0.4044]], "relaxed_in": "r²SCAN+rVV10", "starting_structure": "a measured one from the Crystallography Open Database"}, "ground_state": {"method": "r²SCAN+rVV10", "program": "dft", "energy_above_hull_meV_per_atom": 183, "magnetic_order": "none"}, "notes_on_the_results": {"notes": ["Without the coupling, neither edge is a threefold level that lies clear of the other bands, so no split-off energy is given.", "The remaining notes are on the crystal's structure and ground state.", "The crystal's relaxation moved far from the starting structure.", "Its volume ends 9% smaller and its cell's a ends 7% shorter than in the measured structure from which it began. The calculation leaves out thermal and zero-point expansion."]}, "run_times": {"this_property": ["r²SCAN single point, 2 runs (46 atoms): 9 s (24 k-points) and 21 s (96 k-points) on 16 vCPUs (AMD EPYC).", "r²SCAN single point with band energies, 3 runs (46 atoms, 24 k-points): from 11 s (bands at 30 k-points) to 22 s (bands at 104 k-points) on 16 vCPUs (AMD EPYC), summing to 45 s.", "r²SCAN+SOC single point with band energies (46 atoms, 24 k-points, with a search for the band edges over many further k-points): 22 s on 16 vCPUs (AMD EPYC).", "Together these used 26 vCPU-minutes."]}}